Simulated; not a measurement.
{"step": "NiI2* → NiI* + I*", "face": "NiAl(100)", "about": "Part of a network of reactions for the thermal atomic layer deposition of NiAl on itself. The slab was cut from the crystal at rev-vdW-DF2's lattice (a = 2.881 Å), and is 8.6 Å thick, with its lowest 57% of atoms held and Al outermost. In rev-vdW-DF2 its surface energy is 26% above that of the lowest face that was tried, (110), at chemical potentials midway between those of the film's equilibria with its two neighbouring solids. In rev-vdW-DF2's tests of this slab with Cl, CO and an adatom, a finer k-mesh than the energies' moved an energy of adsorption by up to 0.02 eV (1.4%), a wider cell (where the site was the same) by 0.007 eV (0.4%), and more held layers by 0.03 eV (1.9%), where the percentages are of those energies' mean size.", "method": "Plane-wave PAW DFT in our DFT code. rev-vdW-DF2 made the structures and vibrations, from starts that learned potentials proposed, and r²SCAN+rVV10, optB88-vdW and RPBE are single points on those structures. optB88-vdW is close kin to rev-vdW-DF2, so their agreement shows little, and RPBE has no dispersion, so it binds large fragments too weakly. A star marks what is adsorbed. Each fragment is alone in its cell on a clean face, where a film that grows is crowded and rough. Energies are electronic, with no zero-point energy unless they say so. The slab is Al48Ni36, with its lowest 48 atoms held, in a cell of 1.00 nm² by 25 Å, with a dipole correction. Its k-mesh is 2×2 shifted for structures and 3×3 shifted for energies, which are extrapolated from a Gaussian smearing of 0.2 eV. Each energy had a search for lower electronic states. rev-vdW-DF2's also tested for a magnet, and the other methods have spin only where it found one. Wavenumbers are with the slab held still, so by the reduced mass the stretch of a bond to one of its atoms is too low, by up to about half where that atom is much the lighter. Reactants and products are each at their lowest found, and apart, from runs that aren't among those timed here. Atoms count as bonded within 1.22 times the sum of their covalent radii plus 0.1 Å, and hollows of different stacking aren't told apart.", "search": "The learned potential PET-MAD began 18 scans and 40 guesses with the bonds half made, and refined the lowest, which it also tried at 24 other places. Another learned potential climbed from 32 copies of the lowest tops. DFT tried 3 of the lowest paths, and a lower one may exist. Moves between sites and conformers are taken to be faster than the step. One calculator jumped between all these structures, which is the likely cause of any warning on its trajectory's energy.", "known_errors": ["Against 15 barriers of small molecules on Ru, Rh, Ir and NiAl, derived from measurements (three are those of functionals that match molecular beams, one of them RPBE), the mean absolute error was 0.41 eV (46% of the mean size) in rev-vdW-DF2, 0.50 (55%) in r²SCAN+rVV10, 0.35 (39%) in optB88-vdW and 0.16 (18%) in RPBE. On average rev-vdW-DF2 put the 7 from the gas 0.56 eV (77%) too low, the 5 splittings on the surface 0.29 eV (31%) too low and the 3 recombinations 0.28 eV (22%) too high. In rev-vdW-DF2, 29 differences between them of over 0.2 eV (0.87 on average) were 58% off, and 86% had the right sign. So rev-vdW-DF2 missed our pass mark (0.2 eV and 25%, with differences under 50% off and 85% right in sign). RPBE met it. Trends between faces are barely tested. No measured case had a halogen, a precursor or a large ligand, or was on Mo or a silicide.", "In all 26 whole reactions that were checked against tabulated enthalpies (of metal halides, carbonyls and RuO₄), all four methods put the way from the gaseous precursor to the film too far uphill, by a mean 1.6 to 1.9 eV a molecule (47% to 57% of the mean size). Their spread doesn't show this error, and how it's shared among the steps is unknown.", "A random 162 steps were searched again on PET-MAD alone, about three times as hard and from another seed. In rev-vdW-DF2 its top was over 0.1 eV lower (about 14% of a typical barrier) in 24, and that much higher in 11. Only 10 of the lower ones were converged saddles that lead to the products, and those were at most 0.5 eV lower.", "As a test of the program alone, VASP made r²SCAN+rVV10 single points on the same structures for 1099 steps of smaller fragments without spin. Its barriers differed from our DFT code's by a mean 0.004 eV (0.6% of their mean size), and by at most 0.03."], "outcome": "The top is a saddle that was converged on DFT's forces, with a negative curvature along its mode. DFT relaxations from its two sides gave the structures before and after it. Those could stop at 0.05 eV/Å, so either may be a shelf and no true minimum.", "top_above_the_reactants_eV": {"rev-vdW-DF2": 0.03, "r²SCAN+rVV10": 0.07, "optB88-vdW": 0.01, "RPBE": -0.01, "range": "0.08 eV, of values near zero (0.06 eV without RPBE)"}, "reaction_energy_eV": {"rev-vdW-DF2": -0.15, "r²SCAN+rVV10": -0.12, "optB88-vdW": -0.17, "RPBE": -0.22, "range": "0.10 eV, 61% of their mean size (0.05 eV without RPBE)", "signs": "agree"}, "rates": {"about": "By transition-state theory, at kT/h over the highest in free energy of the top and the two sides, with no tunnelling, diffusion or count of equivalent paths. Where two fragments meet, a constant is per site, and is to be multiplied by both coverages. The adsorbate's atoms vibrate harmonically on a rigid slab, with imaginary modes and those under 50 cm⁻¹ raised to that, which understates the entropy of what is loosely bound.", "°C": [200, 300, 400], "forward": {"rev-vdW-DF2_zero_point_change_to_the_top_eV": 0.0, "rev-vdW-DF2_prefactor_over_the_top_at_300_°C_per_s": "1.9e+12", "log10_rate_constant_per_s": {"rev-vdW-DF2": [12.0, 12.0, 12.1], "r²SCAN+rVV10": [11.6, 11.7, 11.8], "optB88-vdW": [12.2, 12.3, 12.3], "RPBE": [12.4, 12.4, 12.4], "range": [0.8, 0.7, 0.6], "range_without_RPBE": [0.6, 0.6, 0.5]}}, "backward": {"rev-vdW-DF2_zero_point_change_to_the_top_eV": 0.0, "rev-vdW-DF2_prefactor_over_the_top_at_300_°C_per_s": "1.4e+12", "log10_rate_constant_per_s": {"rev-vdW-DF2": [10.2, 10.6, 10.8], "r²SCAN+rVV10": [10.2, 10.6, 10.8], "optB88-vdW": [10.4, 10.7, 10.9], "RPBE": [9.9, 10.3, 10.6], "range": [0.5, 0.4, 0.3], "range_without_RPBE": [0.2, 0.1, 0.1]}}}, "in_rev-vdW-DF2": {"apart": {"NiI2*": "Ni to 4 Al and 1 Ni; I to 1 Al (×2)", "NiI*": "Ni to 4 Al and 1 Ni; I to 1 Al", "I*": "I to 2 Al"}, "along_the_path": {"before": {"eV_against_the_top_on_the_structures_mesh": -0.08, "parting_Ni1–I2_Å": 2.63, "bonded": "Ni to 4 Al and 1 Ni; I to 1 Al (×2)"}, "top": {"eV_against_the_top_on_the_structures_mesh": 0.0, "parting_Ni1–I2_Å": 4.06, "bonded": "Ni to 4 Al and 1 Ni; I to 1 Al (×2)"}, "after": {"eV_against_the_top_on_the_structures_mesh": -0.18, "parting_Ni1–I2_Å": 4.55, "bonded": "Ni to 4 Al and 1 Ni; I to 2 Al; I to 1 Al"}}, "at_the_top": {"bonds_to_the_slab_Å": {"Ni1–Al(s)": [2.37, 2.39, 2.39, 2.4], "Ni1–Ni(s)": [2.73], "I2–Al(s)": [2.63], "I3–Al(s)": [2.77]}, "own_bonds_Å": {"Ni1–I3": 2.51}, "bader_charge_e": -2.59, "bader_charges_e": {"Ni1": -1.41, "I2": -0.69, "I3": -0.5}, "work_function_eV": {"clean": 4.22, "with_it": 4.64}, "d_band_centre_of_the_bonded_atoms_when_clean_eV": -1.98, "largest_move_of_a_slab_atom_Å": 0.1, "wavenumbers_cm-1": "13i 23 23 51 99 117 157 158 230", "structure_Å": "Ni1 0.00 0.00 1.29; I2 2.21 -3.15 2.56; I3 -1.94 -0.37 2.83; Ni(s) -0.03 0.00 -1.45; Al(s) -0.34 2.01 0.04; Al(s) 1.98 0.39 0.04; Al(s) -2.01 -0.41 0.06; Al(s) 0.44 -1.98 0.00; Al(s) 2.81 -3.60 0.04"}}, "run_times": ["a search for a fragment's poses with the learned potential PET-MAD (87 atoms): 414 s on 16 vCPUs (Intel Xeon).", "a search for a step's saddles with the learned potential PET-MAD (87 atoms): 564 s on 16 vCPUs (Intel Xeon).", "rev-vdW-DF2 search for a saddle and its ends in our DFT code, with the learned potential PET-MAD choosing the steps, 2 runs (87 atoms): 496 to 925 s each on 16 vCPUs (AMD EPYC, Intel Xeon).", "rev-vdW-DF2 relaxation of a slab in our DFT code (84 atoms): 53 s on 16 vCPUs (Intel Xeon).", "rev-vdW-DF2 single point on a slab in our DFT code, with a search for lower electronic states, 3 runs (84 to 87 atoms): 25 to 572 s each on 16 vCPUs (AMD EPYC, Intel Xeon).", "r²SCAN+rVV10 single point on a slab in our DFT code, with a search for lower electronic states, 2 runs (84 to 87 atoms): 214 to 385 s each on 16 vCPUs (Intel Xeon).", "optB88-vdW single point on a slab in our DFT code, with a search for lower electronic states, 2 runs (84 to 87 atoms): 37 to 63 s each on 16 vCPUs (AMD EPYC, Intel Xeon).", "RPBE single point on a slab in our DFT code, with a search for lower electronic states, 2 runs (84 to 87 atoms): 39 to 58 s each on 16 vCPUs (AMD EPYC, Intel Xeon).", "searches for saddles and their ends with a learned potential, and not DFT (87 atoms): 9 s on one shared H100.", "rev-vdW-DF2 force constants of an adsorbate by finite differences in our DFT code (87 atoms): 376 s on 16 vCPUs (Intel Xeon)."]}